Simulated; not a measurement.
{"formula": "BiPdSbO6", "space_group": "P312", "property": "Bader charges", "method": {"name": "r²SCAN, with Bader's analysis of the density", "program": "our DFT code", "known_error": "In our tests on over 100 crystals, our DFT code's and VASP's mean charges of an element differed by 0.01 e in the median, and by about 0.3 e at most, in perchlorates, where our DFT code's match a calculation with all the electrons."}, "notes": ["A Bader charge is not an oxidation state: in a salt it's usually smaller, and in an alloy it also counts how the atoms share the space.", "Our own script averages the atoms' charges, and gives any maximum of the density on a bond between two like atoms of a non-metal or metalloid to those atoms.", "The values leave out spin–orbit coupling.", "The remaining notes are on the crystal's structure and ground state.", "In our tests on compounds of Rh, Ir, Pd, Pt or Au with oxygen or a halogen, the gap in r²SCAN was typically 30 to 50% narrower than HSE06's, which may itself be too wide.", "With spin–orbit coupling a gap in r²SCAN is usually too narrow, so it needn't be nearer the real one than the gap without."], "values": {"mean_charges_e": {"Bi": 2.13, "Pd": 1.53, "Sb": 3.02, "O": -1.11}, "mean_basin_volumes_Å3": {"Bi": 17.8, "Pd": 10.9, "Sb": 9.1, "O": 13.5}}, "structure": {"cell": {"a": 5.238, "c": 4.995}, "sites": [["Bi", "1a", 0, 0, 0], ["Pd", "1d", "1/3", "2/3", 0.5], ["Sb", "1f", "2/3", "1/3", 0.5], ["O", "6l", -0.001, 0.364, 0.2809]], "relaxed_in": "r²SCAN", "starting_structure": "a calculated one, made by putting other elements into a structure from the Materials Project or the Crystallography Open Database and relaxing it with the learned potential PET-OMat"}, "ground_state": {"method": "r²SCAN", "program": "our DFT code", "energy_above_hull_meV_per_atom": 0, "magnetic_order": "none"}, "run_times": {"this_property": ["Our DFT code, r²SCAN single point with Bader charges (9 atoms, 392 k-points): 15 s on 4 vCPUs (AMD EPYC)."]}}